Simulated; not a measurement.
{"formula": "V2Ni8Pt", "space_group": "C2/m", "property": "magnetic ground state among collinear orders", "method": {"name": "r²SCAN", "program": "dft", "known_error": "On metals of V to Ni other than oxides and halides in our tests, it told rightly whether a magnet has a net moment or is an antiferromagnet in 82 of 96, made strong magnets' net moments 14% too large on average, and gave moments to 13 of 22 that have no magnetic order. Its competing phases and elements may have used any of our builds. Put on one zero, their energies agreed within 0.13 meV per atom in nine of ten, but about one magnetic run in fifty ended in another state."}, "notes": ["The moments are spins alone, and a site's is that within a sphere whose radius is about 0.4 of its atom's shortest bond.", "A label such as Ni1 counts that element's sites, in the structure's order.", "The values with spin–orbit coupling rest on a further run, with no atom moved and the spins started along c. All the others leave it out.", "Moments that are too large can reverse the polarisation's sign, as they do in iron.", "In our tests r²SCAN made most magnetic metals' net moments too large, a few by over half. A weak moment can be several times too large, and even a large one may not be real."], "caution": "Some of these results are doubtful; see the notes after them.", "structure": {"cell": {"a": 12.864, "b": 3.551, "c": 5.632, "beta": 105.34}, "sites": [["V", "4i", 0.3566, 0, 0.8065], ["Ni", "4i", 0.0901, 0, 0.4588], ["Ni", "4i", 0.1843, 0, 0.9056], ["Ni", "4i", 0.2698, 0, 0.3657], ["Ni", "4i", 0.4509, 0, 0.275], ["Pt", "2a", 0, 0, 0]], "relaxed_in": "r²SCAN", "starting_structure": "a calculated one from the Alexandria database"}, "values": {"magnetic_order": "ferromagnetic", "kind_of_order_is_decided_in_this_method": false, "net_moment_μB_per_formula_unit": 2.35, "magnetisation_T": 0.22, "site_moments_μB": {"V": -0.15, "Ni1": 0.42, "Ni2": 0.27, "Ni3": 0.21, "Ni4": 0.53, "Pt": 0.1}, "spin_polarisation_at_fermi_level_percent": -34, "with_spin_orbit": {"sizes_of_spin_moments_μB": {"Ni": {"from": 0.2, "to": 0.53}}, "net_spin_moment_μB_per_formula_unit": 2.44}, "without_it_on_the_same_k_points": {"sizes_of_spin_moments_μB": {"Ni": {"from": 0.21, "to": 0.54}}, "net_spin_moment_μB_per_formula_unit": 2.46}, "list_of_orders": [{"order": "parallel spins", "energy_meV_per_magnetic_atom": 0}, {"order": "spins opposed in none of the Ni1–Ni4 pairs at 2.47 Å, all of the Ni2–Ni2 pairs at 2.49 Å, none of the Ni4–Ni4 pairs at 3.55 Å and none of the Ni1–Ni2 pairs at 3.63 Å (0.2 to 0.5 μB on only 3/4 of the Ni)", "energy_meV_per_magnetic_atom": 3.5}, {"order": "spins opposed in none of the Ni1–Ni4 pairs at 2.47 Å, all of the Ni2–Ni2 pairs at 2.49 Å, none of the Ni4–Ni4 pairs at 3.55 Å and all of the Ni1–Ni2 pairs at 3.63 Å", "energy_meV_per_magnetic_atom": 4.6}]}, "ground_state": {"method": "r²SCAN", "program": "dft", "energy_above_hull_meV_per_atom": 43}, "notes_on_the_results": {"notes": ["By their coarse meshes of k-points, the list's energies can be several meV off.", "The polarisation is averaged over about 0.1 eV, and is negative since it favours the minority spin.", "The magnetic order is undecided, since the lowest states are too close to rank with confidence. One of them has opposed spins and no net moment, and the values are for another. DFT often gives a metal weak moments that the real one lacks, so this one's may not be real.", "This is the lowest state found from 41 collinear starts. The list's distances and energies, per magnetic atom, are from rougher runs with fewer k-points, on the structure relaxed from parallel spins. With the two compared states relaxed and with the full k-points, the best other state lies 3.2 meV per magnetic atom higher. The list leaves out further states, from +6.8 up. The atoms that count as magnetic here are 3/4 of the Ni."]}}